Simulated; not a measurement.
{"material": "MgS/Si₀.₀₉₃₇₅Ge₀.₉₀₆₂₅ on GaAs(110)", "family": "junctions between semiconductors of different families", "design": {"substrate": "GaAs", "face": "110", "first": "MgS", "second": "Si0.09375Ge0.90625"}, "junction": "MgS/Si₀.₀₉₃₇₅Ge₀.₉₀₆₂₅ on GaAs(110)", "substrate": "GaAs", "face": "110", "method": "VASP. Each layer is strained to the substrate's lattice and relaxed in r²SCAN+rVV10. Its band edges are HSE06's, plus the shift that spin–orbit coupling gives the valence edge in r²SCAN. A superlattice of the two, relaxed in r²SCAN, lines them up. An alloy's conduction edge is the centre of its lowest unfolded valley. Its valence edge comes from the centre of its cell's three top levels, split again by the standard three-band formula, with its parents' calculated splitting under this strain and the cell's own strength of spin–orbit coupling.", "check_against_measurements": {"summary": "Against 14 measured junctions between families, the barrier for holes missed by 0.38 eV on average and by up to 0.75. Ten have germanium or its tin alloy as one side, six of them from one laboratory, and all ten steps came out too large in size. Only two join a III–V to a II–VI, and both came out about 0.2 eV too small. The other two, with silicon and copper chloride, came out 0.6 eV too small, and silicon-rich layers were left out of these rules after that was seen. Ten were measured on (001), where the offset depends on the interface's make-up, and all were calculated on (110). Barriers for electrons missed by 0.34 on average, their changes were no better than predicting none, and the gaps weren't scored.", "properties": {"barrier for holes": {"bar": "missed, with values 0.38 eV off on average against a bar of 0.34, though its error in a change is 0.17 where predicting no change has 0.49", "least_change_taken_as_resolved": "0.65 eV"}}, "failed": {"barrier for electrons": "an error in a change of 0.34 eV, against a bar of 0.17 and 0.33 for predicting no change"}}, "limits": "The atoms are at rest and the interfaces abrupt. Each layer is taken as coherent and uniform, whether or not it could be grown so. This method's gaps are mostly too small, by up to about 0.3 eV in cubic III–V compounds, 0.5 in cubic II–VI ones and 0.9 in ZnO, so it can close a narrow gap that is really open. Real interfaces between families mix and dope each other, which is left out. Against the centre of the top levels in cells of 256 atoms, in r²SCAN without spin–orbit coupling, an alloy's valence edge was mostly within 0.04 eV, but up to 0.12 too low in alloys of very unlike anions, whose highest, partly localised level lay up to 0.18 above it. The small cell also mixes the valleys, so the conduction edge can lie 0.3 eV above the cell's lowest level, and is then uncertain by about 0.1.", "definition": "A barrier is the step in energy that a carrier meets in passing from the first layer into the second, as the mean of the superlattice's two interfaces. For electrons it is the second layer's conduction edge less the first's, and for holes the first layer's valence edge less the second's.", "barriers_eV": {"HSE06": {"electrons": -0.497, "holes": -3.236}, "HSE06 with spin–orbit coupling": {"electrons": -0.497, "holes": -3.29}}, "alignment_as_calculated": "of type I, with both carriers in the second layer, though its smaller barrier is near enough to zero for the method's error to change the type", "first_layer": {"material": "MgS", "cell": "four atoms", "unstrained_a_by_Vegards_law_A": 5.647, "mean_strain_in_plane_percent": 0.07, "strain_along_growth_axis_percent": -0.15, "mean_tensile_stress_in_plane_GPa": -0.1, "mean_bond_lengths_A": {"Mg–S": 2.445}, "band_gap_eV": {"HSE06": 4.554, "HSE06 with spin–orbit coupling": 4.532}, "HSE06_valleys_above_conduction_edge_eV": {"Γ": [0.0], "X": [0.29, 0.29, 0.29], "Δ": [0.49, 0.49, 0.5], "L": [1.71, 1.71, 1.72, 1.72]}, "r2SCAN_splitting_of_top_two_valence_bands_eV": 0.009, "structure_before_relaxing": {"cell_A": [[3.996, 0.0, 0.0], [0.0, 5.651, 0.0], [0.0, 0.0, 3.991]], "symbols": ["Mg", "S", "Mg", "S"], "positions_A": [[0.0, 0.0, 0.998], [0.0, 1.413, 2.994], [1.998, 2.826, 2.994], [1.998, 4.238, 0.998]]}, "structure_after_relaxing": {"cell_A": [[3.996, 0.0, 0.0], [0.0, 5.651, 0.0], [0.0, 0.0, 3.987]], "symbols": ["Mg", "S", "Mg", "S"], "positions_A": [[-0.0, -0.001, 0.997], [0.0, 1.414, 2.99], [1.998, 2.824, 2.99], [1.998, 4.239, 0.997]]}}, "second_layer": {"material": "Si0.09375Ge0.90625", "cell": "one special quasirandom structure of 32 atoms", "unstrained_a_by_Vegards_law_A": 5.63, "mean_strain_in_plane_percent": 0.37, "strain_along_growth_axis_percent": -0.21, "mean_tensile_stress_in_plane_GPa": 0.7, "mean_bond_lengths_A": {"Ge–Ge": 2.449, "Si–Ge": 2.413, "Si–Si": 2.371}, "band_gap_eV": {"HSE06": 0.821, "HSE06 with spin–orbit coupling": 0.745}, "HSE06_valleys_above_conduction_edge_eV": {"L": [0.02, 0.0, 0.06, 0.07], "Δ": [0.19, 0.19, 0.2], "Γ": [0.26], "X": [0.32, 0.34, 0.31]}, "splitting_of_top_two_valence_bands_from_its_parents_under_this_strain_eV": 0.031, "small_cells_own_highest_level_above_the_valence_edge_eV": 0.005, "structure_before_relaxing": {"cell_A": [[7.992, 0.0, 0.0], [0.0, 11.302, 0.0], [0.0, 0.0, 7.944]], "symbols": ["Si", "Si", "Ge", "Ge", "Ge", "Ge", "Si", "Ge", "Ge", "Ge", "Ge", "Ge", "Ge", "Ge", "Ge", "Ge", "Ge", "Ge", "Ge", "Ge", "Ge", "Ge", "Ge", "Ge", "Ge", "Ge", "Ge", "Ge", "Ge", "Ge", "Ge", "Ge"], "positions_A": [[0.0, 0.0, 0.993], [0.0, 1.413, 2.979], [1.998, 2.826, 2.979], [1.998, 4.238, 0.993], [0.0, 0.0, 4.965], [0.0, 1.413, 6.951], [1.998, 2.826, 6.951], [1.998, 4.238, 4.965], [0.0, 5.651, 0.993], [0.0, 7.064, 2.979], [1.998, 8.476, 2.979], [1.998, 9.889, 0.993], [0.0, 5.651, 4.965], [0.0, 7.064, 6.951], [1.998, 8.476, 6.951], [1.998, 9.889, 4.965], [3.996, 0.0, 0.993], [3.996, 1.413, 2.979], [5.994, 2.826, 2.979], [5.994, 4.238, 0.993], [3.996, 0.0, 4.965], [3.996, 1.413, 6.951], [5.994, 2.826, 6.951], [5.994, 4.238, 4.965], [3.996, 5.651, 0.993], [3.996, 7.064, 2.979], [5.994, 8.476, 2.979], [5.994, 9.889, 0.993], [3.996, 5.651, 4.965], [3.996, 7.064, 6.951], [5.994, 8.476, 6.951], [5.994, 9.889, 4.965]]}, "structure_after_relaxing": {"cell_A": [[7.992, 0.0, 0.0], [0.0, 11.302, 0.0], [0.0, 0.0, 7.946]], "symbols": ["Si", "Si", "Ge", "Ge", "Ge", "Ge", "Si", "Ge", "Ge", "Ge", "Ge", "Ge", "Ge", "Ge", "Ge", "Ge", "Ge", "Ge", "Ge", "Ge", "Ge", "Ge", "Ge", "Ge", "Ge", "Ge", "Ge", "Ge", "Ge", "Ge", "Ge", "Ge"], "positions_A": [[0.004, 0.027, 1.015], [0.001, 1.393, 2.953], [1.967, 2.794, 2.975], [1.994, 4.21, 0.97], [0.004, 0.028, 4.943], [0.028, 1.415, 6.98], [1.993, 2.817, 6.956], [1.99, 4.204, 4.989], [0.005, 5.641, 0.989], [0.005, 7.059, 2.98], [1.994, 8.481, 2.976], [1.966, 9.921, 0.998], [0.005, 5.641, 4.97], [-0.0, 7.066, 6.952], [1.989, 8.488, 6.957], [1.992, 9.898, 4.962], [3.991, 0.004, 0.989], [3.995, 1.415, 2.979], [6.026, 2.794, 2.974], [5.998, 4.234, 0.996], [3.991, 0.004, 4.97], [3.968, 1.438, 6.953], [5.999, 2.816, 6.956], [6.003, 4.227, 4.961], [3.991, 5.636, 0.993], [3.991, 7.065, 2.976], [5.998, 8.481, 2.976], [6.025, 9.928, 0.994], [3.992, 5.635, 4.966], [3.996, 7.073, 6.956], [6.002, 8.489, 6.957], [5.999, 9.905, 4.966]]}}, "superlattice_before_relaxing": {"cell_A": [[7.992, 0.0, 0.0], [0.0, 11.302, 0.0], [0.0, 0.0, 31.839]], "symbols": ["Mg", "S", "Mg", "S", "Mg", "S", "Mg", "S", "Mg", "S", "Mg", "S", "Mg", "S", "Mg", "S", "Mg", "S", "Mg", "S", "Mg", "S", "Mg", "S", "Mg", "S", "Mg", "S", "Mg", "S", "Mg", "S", "Mg", "S", "Mg", "S", "Mg", "S", "Mg", "S", "Mg", "S", "Mg", "S", "Mg", "S", "Mg", "S", "Mg", "S", "Mg", "S", "Mg", "S", "Mg", "S", "Mg", "S", "Mg", "S", "Mg", "S", "Mg", "S", "Si", "Si", "Ge", "Ge", "Ge", "Ge", "Si", "Ge", "Ge", "Ge", "Ge", "Ge", "Ge", "Ge", "Ge", "Ge", "Ge", "Ge", "Ge", "Ge", "Ge", "Ge", "Ge", "Ge", "Ge", "Ge", "Ge", "Ge", "Ge", "Ge", "Ge", "Ge", "Si", "Si", "Ge", "Ge", "Ge", "Ge", "Si", "Ge", "Ge", "Ge", "Ge", "Ge", "Ge", "Ge", "Ge", "Ge", "Ge", "Ge", "Ge", "Ge", "Ge", "Ge", "Ge", "Ge", "Ge", "Ge", "Ge", "Ge", "Ge", "Ge", "Ge", "Ge"], "positions_A": [[0.0, 11.301, 0.997], [0.0, 1.414, 2.99], [1.998, 2.824, 2.99], [1.998, 4.239, 0.997], [0.0, 11.301, 4.984], [0.0, 1.414, 6.977], [1.998, 2.824, 6.977], [1.998, 4.239, 4.984], [0.0, 11.301, 8.971], [0.0, 1.414, 10.964], [1.998, 2.824, 10.964], [1.998, 4.239, 8.971], [0.0, 11.301, 12.958], [0.0, 1.414, 14.951], [1.998, 2.824, 14.951], [1.998, 4.239, 12.958], [0.0, 5.65, 0.997], [0.0, 7.065, 2.99], [1.998, 8.475, 2.99], [1.998, 9.89, 0.997], [0.0, 5.65, 4.984], [0.0, 7.065, 6.977], [1.998, 8.475, 6.977], [1.998, 9.89, 4.984], [0.0, 5.65, 8.971], [0.0, 7.065, 10.964], [1.998, 8.475, 10.964], [1.998, 9.89, 8.971], [0.0, 5.65, 12.958], [0.0, 7.065, 14.951], [1.998, 8.475, 14.951], [1.998, 9.89, 12.958], [3.996, 11.301, 0.997], [3.996, 1.414, 2.99], [5.994, 2.824, 2.99], [5.994, 4.239, 0.997], [3.996, 11.301, 4.984], [3.996, 1.414, 6.977], [5.994, 2.824, 6.977], [5.994, 4.239, 4.984], [3.996, 11.301, 8.971], [3.996, 1.414, 10.964], [5.994, 2.824, 10.964], [5.994, 4.239, 8.971], [3.996, 11.301, 12.958], [3.996, 1.414, 14.951], [5.994, 2.824, 14.951], [5.994, 4.239, 12.958], [3.996, 5.65, 0.997], [3.996, 7.065, 2.99], [5.994, 8.475, 2.99], [5.994, 9.89, 0.997], [3.996, 5.65, 4.984], [3.996, 7.065, 6.977], [5.994, 8.475, 6.977], [5.994, 9.89, 4.984], [3.996, 5.65, 8.971], [3.996, 7.065, 10.964], [5.994, 8.475, 10.964], [5.994, 9.89, 8.971], [3.996, 5.65, 12.958], [3.996, 7.065, 14.951], [5.994, 8.475, 14.951], [5.994, 9.89, 12.958], [0.004, 0.027, 16.963], [0.001, 1.393, 18.901], [1.967, 2.794, 18.923], [1.994, 4.21, 16.917], [0.004, 0.028, 20.891], [0.028, 1.415, 22.928], [1.993, 2.817, 22.904], [1.99, 4.204, 20.937], [0.005, 5.641, 16.937], [0.005, 7.059, 18.927], [1.994, 8.481, 18.923], [1.966, 9.921, 16.946], [0.005, 5.641, 20.918], [7.991, 7.066, 22.9], [1.989, 8.488, 22.905], [1.992, 9.898, 20.91], [3.991, 0.004, 16.937], [3.995, 1.415, 18.927], [6.026, 2.794, 18.922], [5.998, 4.234, 16.944], [3.991, 0.004, 20.918], [3.968, 1.438, 22.901], [5.999, 2.816, 22.904], [6.003, 4.227, 20.909], [3.991, 5.636, 16.941], [3.991, 7.065, 18.924], [5.998, 8.481, 18.923], [6.025, 9.928, 16.942], [3.992, 5.635, 20.914], [3.996, 7.073, 22.904], [6.002, 8.489, 22.905], [5.999, 9.905, 20.914], [0.004, 0.027, 24.909], [0.001, 1.393, 26.846], [1.967, 2.794, 26.868], [1.994, 4.21, 24.863], [0.004, 0.028, 28.836], [0.028, 1.415, 30.873], [1.993, 2.817, 30.849], [1.99, 4.204, 28.882], [0.005, 5.641, 24.882], [0.005, 7.059, 26.873], [1.994, 8.481, 26.869], [1.966, 9.921, 24.892], [0.005, 5.641, 28.863], [7.991, 7.066, 30.846], [1.989, 8.488, 30.851], [1.992, 9.898, 28.856], [3.991, 0.004, 24.883], [3.995, 1.415, 26.872], [6.026, 2.794, 26.868], [5.998, 4.234, 24.89], [3.991, 0.004, 28.863], [3.968, 1.438, 30.846], [5.999, 2.816, 30.849], [6.003, 4.227, 28.855], [3.991, 5.636, 24.886], [3.991, 7.065, 26.869], [5.998, 8.481, 26.869], [6.025, 9.928, 24.887], [3.992, 5.635, 28.86], [3.996, 7.073, 30.85], [6.002, 8.489, 30.851], [5.999, 9.905, 28.86]]}, "superlattice_after_relaxing": {"cell_A": [[7.992, 0.0, 0.0], [0.0, 11.302, 0.0], [0.0, 0.0, 31.839]], "symbols": ["Mg", "S", "Mg", "S", "Mg", "S", "Mg", "S", "Mg", "S", "Mg", "S", "Mg", "S", "Mg", "S", "Mg", "S", "Mg", "S", "Mg", "S", "Mg", "S", "Mg", "S", "Mg", "S", "Mg", "S", "Mg", "S", "Mg", "S", "Mg", "S", "Mg", "S", "Mg", "S", "Mg", "S", "Mg", "S", "Mg", "S", "Mg", "S", "Mg", "S", "Mg", "S", "Mg", "S", "Mg", "S", "Mg", "S", "Mg", "S", "Mg", "S", "Mg", "S", "Si", "Si", "Ge", "Ge", "Ge", "Ge", "Si", "Ge", "Ge", "Ge", "Ge", "Ge", "Ge", "Ge", "Ge", "Ge", "Ge", "Ge", "Ge", "Ge", "Ge", "Ge", "Ge", "Ge", "Ge", "Ge", "Ge", "Ge", "Ge", "Ge", "Ge", "Ge", "Si", "Si", "Ge", "Ge", "Ge", "Ge", "Si", "Ge", "Ge", "Ge", "Ge", "Ge", "Ge", "Ge", "Ge", "Ge", "Ge", "Ge", "Ge", "Ge", "Ge", "Ge", "Ge", "Ge", "Ge", "Ge", "Ge", "Ge", "Ge", "Ge", "Ge", "Ge"], "positions_A": [[0.005, 11.147, 1.016], [-0.001, 1.173, 3.067], [1.998, 2.549, 2.967], [1.996, 4.029, 0.945], [-0.0, 11.04, 5.03], [0.001, 1.161, 7.011], [1.997, 2.568, 6.95], [1.997, 3.983, 4.951], [0.001, 11.049, 9.002], [0.0, 1.159, 11.004], [1.998, 2.565, 10.915], [1.997, 3.987, 8.936], [0.0, 11.03, 12.994], [-0.0, 1.213, 15.019], [2.011, 2.666, 14.913], [1.997, 4.0, 12.875], [-0.012, 5.487, 1.042], [0.002, 6.822, 3.077], [1.998, 8.213, 2.987], [1.999, 9.704, 1.017], [-0.0, 5.387, 5.034], [0.001, 6.814, 7.005], [1.997, 8.22, 6.965], [1.997, 9.637, 4.976], [0.001, 5.393, 8.985], [0.0, 6.812, 10.972], [1.998, 8.214, 10.919], [1.997, 9.642, 8.946], [0.001, 5.39, 12.961], [0.001, 6.881, 14.929], [1.99, 8.329, 14.923], [1.998, 9.654, 12.874], [3.991, 11.148, 1.034], [3.997, 1.176, 3.079], [5.994, 2.558, 2.997], [5.993, 4.047, 1.025], [3.996, 11.036, 5.031], [3.995, 1.164, 7.002], [5.994, 2.566, 6.966], [5.994, 3.986, 4.981], [3.995, 11.044, 8.982], [3.996, 1.164, 10.966], [5.994, 2.563, 10.918], [5.995, 3.989, 8.945], [3.996, 11.037, 12.948], [3.996, 1.222, 14.92], [5.98, 2.665, 14.906], [5.995, 4.002, 12.872], [4.007, 5.491, 1.032], [3.993, 6.82, 3.072], [5.994, 8.213, 2.979], [5.992, 9.716, 1.011], [3.996, 5.387, 5.033], [3.995, 6.814, 7.007], [5.995, 8.22, 6.962], [5.994, 9.634, 4.971], [3.996, 5.393, 8.99], [3.996, 6.811, 10.98], [5.994, 8.214, 10.919], [5.995, 9.642, 8.945], [3.996, 5.395, 12.976], [3.996, 6.894, 14.951], [6.002, 8.328, 14.925], [5.994, 9.654, 12.876], [-0.0, 0.162, 17.041], [0.001, 1.671, 18.878], [1.962, 3.074, 18.949], [1.995, 4.358, 16.872], [0.006, 0.288, 20.865], [0.029, 1.683, 22.902], [1.993, 3.085, 22.927], [1.991, 4.465, 20.963], [-0.001, 5.752, 17.052], [0.002, 7.352, 18.914], [1.992, 8.771, 18.934], [1.939, 10.058, 16.864], [0.006, 5.9, 20.895], [7.992, 7.331, 22.881], [1.989, 8.752, 22.925], [1.993, 10.16, 20.931], [3.997, 0.086, 17.048], [3.996, 1.701, 18.898], [6.031, 3.076, 18.937], [5.997, 4.357, 16.859], [3.991, 0.268, 20.892], [3.967, 1.706, 22.881], [5.999, 3.083, 22.922], [6.001, 4.49, 20.928], [3.998, 5.747, 17.067], [3.995, 7.365, 18.909], [6.001, 8.773, 18.948], [6.054, 10.053, 16.87], [3.99, 5.899, 20.89], [3.996, 7.338, 22.884], [6.003, 8.753, 22.927], [6.0, 10.172, 20.942], [0.005, 0.296, 24.881], [0.002, 1.657, 26.811], [1.966, 3.056, 26.893], [1.993, 4.476, 24.886], [0.006, 0.314, 28.797], [0.048, 1.562, 30.898], [1.997, 2.958, 30.776], [1.991, 4.484, 28.907], [0.004, 5.908, 24.865], [0.003, 7.322, 26.855], [1.993, 8.742, 26.888], [1.964, 10.189, 24.909], [0.008, 5.924, 28.852], [7.989, 7.188, 30.934], [1.994, 8.579, 30.73], [1.992, 10.185, 28.871], [3.991, 0.269, 24.863], [3.994, 1.678, 26.851], [6.026, 3.054, 26.89], [5.998, 4.5, 24.909], [3.989, 0.292, 28.853], [3.947, 1.568, 30.93], [5.993, 2.915, 30.737], [6.0, 4.516, 28.872], [3.99, 5.901, 24.865], [3.992, 7.331, 26.841], [5.998, 8.745, 26.891], [6.028, 10.196, 24.906], [3.987, 5.915, 28.829], [3.997, 7.187, 30.913], [5.997, 8.584, 30.727], [5.999, 10.199, 28.876]]}, "run_times": ["r²SCAN+rVV10 relaxation of a strained layer in VASP, 2 runs (4 to 32 atoms): 64 to 2,188 s each on 16 vCPUs (Intel Xeon).", "r²SCAN and HSE06 levels of a strained layer in VASP, 2 runs (4 to 32 atoms): 69 to 3,160 s each on 16 vCPUs (Intel Xeon).", "r²SCAN levels of a strained layer, without and with spin–orbit coupling, in VASP, 2 runs (4 to 32 atoms): 46 to 796 s each on 16 vCPUs (AMD EPYC, Intel Xeon).", "r²SCAN relaxation of the superlattice in VASP (128 atoms): 2,237 s on 60 vCPUs (Intel Xeon)."]}